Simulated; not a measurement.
{"material": "amorphous Ta₂Ti₂O₉ on monolayer MoS₂", "family": "amorphous insulators on monolayer channels", "design": {"channel": "MoS2", "host": "Ta", "guest": "Ti", "share": 0.5, "nitrogen": 0}, "what": "one periodic stack of amorphous Ta₂Ti₂O₉ and monolayer MoS₂, with two interfaces", "formula": "Mo12Ta18Ti18H8O85S24", "method": "A stack is periodic, with one perfect trigonal prismatic sheet of 12 formula units between the two faces of a film of the insulator. The film was melted and quenched alone by the learned potential PET-MAD, with every mass set to 25 u, and four hydrogens on each face, which extra anions balance (two H₂O in an oxide). Restraints kept it within 21 Å, the anions apart, and each hydrogen on an anion near its face. That potential, with D3's dispersion, laid the sheet on the film and set the stack's height. Then r²SCAN+rVV10 relaxed its atoms for up to about eight steps at Γ, and r²SCAN at one other k-point lined up the sheet and the film's middle by the potentials at their atoms. The insulator's edges are medians over 6 cells of the glass alone, which PET-MAD quenched and r²SCAN relaxed. They are from PBE0 with 1/ε∞ of exact exchange, in one snapshot of PET-MAD's zero-point and 300 K vibrations. The sheet is cut from the 2H crystal, as r²SCAN+rVV10 relaxes that. Its edges are the free sheet's in HSE06, each moved as spin–orbit coupling moves r²SCAN's. The code is our DFT code, but for the crystal, the spin–orbit shifts and the glass's ε∞, which are VASP's.", "check_against_measurements": {"summary": "This method failed its check, against 20 barriers for holes by photoemission on MoS₂ and WS₂ of one or more layers. A change of insulator was 1.31 eV off (root mean square), where 0.5 was allowed and predicting no change gives 1.28. The values were 1.0 eV off, and the worst, one each of TiO₂ and ZnO, 2.5 eV. Three changes of channel on silica were 0.95 eV off, against 0.57. Six conduction edges by internal photoemission were from 0.4 eV too low to 1.4 eV too high. These figures are from before hydrogen was tethered to the anions in the melt. The channel's gap, which the barrier for electrons subtracts, is unchecked, as are the density, the permittivity and the bonds.", "properties": {}}, "caveats": ["The barriers rest on the dipoles of the film's faces, which the potential and the assumed amount of hydrogen set, and the standard errors leave that out. The potential feels no long-range field, and nothing keeps a film unpolarised. So a stack's barriers are for the film's middle, between faces whose own can differ by 2 eV. An insulator that is grown on a sheet may meet it quite differently, and its screening of the sheet's gap isn't included.", "A stack has a gap if r²SCAN gives it over 0.3 eV at its one k-point. The others are averaged in, and the mean is unsound if they are the majority.", "By our own rule, a cell is partly crystallised if its cations' strongest Bragg peak is over half a perfect crystal's. Glassy ones have 0.15 to 0.4 of it, and some lie between.", "The hybrid's gaps of these glasses can miss those of real films by about 2 eV either way. Silica's is 9.9 eV against a measured 8.9 (Afanas'ev and Stesmans, 2000).", "The quick quench leaves defects in some films, such as molecules of water, or silicon with under four anions."], "against_photoemission": "This very pair wasn't compared. In the check's TiO₂ on monolayer MoS₂, the barrier for holes is within 0.1 eV of one group's measured value. In the check's TiO₂ on multilayer MoS₂, the barrier for holes is 2.49 eV above one group's measured value. Those two groups' measurements conflict by about 2.5 eV, once the calculated change with thickness is allowed for. This design may miss by another amount.", "this_stack": {"electron_barrier_ev": 0.808, "hole_barrier_ev": 2.255, "r2scan_gap_at_one_k_point_ev": 1.921}, "mean_of_all_stacks": {"electron_barrier_ev": 0.649, "hole_barrier_ev": 2.414, "percent_with_a_gap": 100.0}, "partly_crystallised": false, "strongest_bragg_peak_of_the_cations": 0.278, "closest_pair_across_without_hydrogen": {"atoms": "S–O", "angstrom": 2.87}, "hydrogens_on_no_anion": 0, "oxygens_with_two_or_more_hydrogens": 1, "quench_ps": 13.8, "structure_from_learned_potential": {"lattice_angstrom": [[11.0, 0.0, 0.0], [-5.5, 9.526, 0.0], [0.0, 0.0, 24.378]], "sites_fractional": [["Mo", 0.1904, 0.6831, 0.063], ["S", 0.855, 0.3488, 0.0011], ["S", 0.8568, 0.3511, 0.1276], ["Mo", 0.3583, 0.0176, 0.0623], ["S", 0.0227, 0.6822, 0.9991], ["S", 0.0236, 0.6847, 0.1265], ["Mo", 0.191, 0.1857, 0.0623], ["S", 0.8554, 0.8499, 0.9995], ["S", 0.8578, 0.8508, 0.127], ["Mo", 0.3585, 0.5177, 0.0641], ["S", 0.0226, 0.1844, 0.9994], ["S", 0.0245, 0.1836, 0.1272], ["Mo", 0.5239, 0.8498, 0.0633], ["S", 0.1931, 0.517, 0.0007], ["S", 0.1912, 0.5183, 0.1276], ["Mo", 0.5235, 0.3511, 0.0637], ["S", 0.1906, 0.0176, 0.9986], ["S", 0.1916, 0.019, 0.1245], ["Mo", 0.6901, 0.6838, 0.0636], ["S", 0.3588, 0.3527, 0.9995], ["S", 0.3563, 0.35, 0.1272], ["Mo", 0.8573, 0.017, 0.0635], ["S", 0.5242, 0.6838, 0.9998], ["S", 0.5245, 0.6848, 0.1275], ["Mo", 0.689, 0.1832, 0.0644], ["S", 0.3574, 0.8495, 0.999], ["S", 0.3566, 0.8505, 0.1263], ["Mo", 0.8557, 0.517, 0.0635], ["S", 0.5251, 0.1861, 0.9997], ["S", 0.522, 0.1836, 0.1273], ["Mo", 0.0228, 0.85, 0.0623], ["S", 0.6896, 0.5175, 0.9997], ["S", 0.6899, 0.5175, 0.1275], ["Mo", 0.0245, 0.3506, 0.0639], ["S", 0.6908, 0.0178, 0.9999], ["S", 0.6904, 0.0165, 0.1275], ["Ta", 0.1515, 0.4064, 0.6489], ["O", 0.6881, 0.0094, 0.5933], ["O", 0.9956, 0.9775, 0.8778], ["Ti", 0.2139, 0.7802, 0.7708], ["Ti", 0.8416, 0.8869, 0.4677], ["O", 0.1443, 0.83, 0.3242], ["Ti", 0.6284, 0.0981, 0.8309], ["Ta", 0.6934, 0.599, 0.5866], ["O", 0.8592, 0.7672, 0.525], ["O", 0.0963, 0.4365, 0.2595], ["Ti", 0.7119, 0.886, 0.6557], ["O", 0.585, 0.4544, 0.6354], ["Ti", 0.3081, 0.0863, 0.7666], ["O", 0.0383, 0.642, 0.5411], ["O", 0.636, 0.2087, 0.4016], ["O", 0.4953, 0.5109, 0.5472], ["Ti", 0.8145, 0.2091, 0.6246], ["O", 0.7055, 0.7393, 0.8614], ["O", 0.8282, 0.8473, 0.6963], ["O", 0.1621, 0.9601, 0.5291], ["O", 0.3146, 0.1591, 0.2621], ["O", 0.3318, 0.691, 0.4783], ["O", 0.5782, 0.667, 0.7721], ["O", 0.6788, 0.2392, 0.656], ["O", 0.3536, 0.4216, 0.3085], ["O", 0.9154, 0.0651, 0.7852], ["O", 0.6605, 0.9459, 0.8333], ["O", 0.1232, 0.6411, 0.8226], ["O", 0.8116, 0.0826, 0.6814], ["O", 0.7006, 0.7363, 0.4299], ["O", 0.4736, 0.9017, 0.3959], ["O", 0.4401, 0.7279, 0.57], ["O", 0.7568, 0.4959, 0.5447], ["O", 0.2008, 0.4846, 0.5743], ["O", 0.4951, 0.0314, 0.8837], ["Ta", 0.5398, 0.9083, 0.5439], ["O", 0.5836, 0.4185, 0.4355], ["O", 0.1058, 0.2684, 0.7098], ["O", 0.2966, 0.1296, 0.6069], ["O", 0.0909, 0.916, 0.2374], ["O", 0.9898, 0.902, 0.43], ["O", 0.4288, 0.1828, 0.699], ["O", 0.1771, 0.5407, 0.3698], ["O", 0.2588, 0.267, 0.5364], ["O", 0.1884, 0.3192, 0.8795], ["O", 0.3714, 0.0809, 0.3497], ["O", 0.4102, 0.591, 0.8681], ["Ti", 0.5402, 0.7422, 0.8324], ["Ta", 0.8925, 0.4539, 0.5173], ["O", 0.3598, 0.1318, 0.4588], ["O", 0.3259, 0.4665, 0.7654], ["O", 0.9916, 0.3614, 0.7917], ["O", 0.5414, 0.4504, 0.8414], ["O", 0.3895, 0.7486, 0.7821], ["O", 0.0532, 0.7286, 0.7293], ["O", 0.3387, 0.9176, 0.7151], ["O", 0.887, 0.1572, 0.299], ["Ta", 0.6189, 0.2671, 0.7255], ["Ti", 0.348, 0.5594, 0.5291], ["O", 0.6896, 0.4559, 0.7482], ["Ta", 0.4667, 0.0639, 0.4152], ["O", 0.8792, 0.685, 0.627], ["Ti", 0.7313, 0.4196, 0.3831], ["Ta", 0.3476, 0.405, 0.8319], ["Ta", 0.0017, 0.343, 0.3244], ["O", 0.1455, 0.8422, 0.6325], ["O", 0.0037, 0.9524, 0.6132], ["O", 0.3344, 0.2892, 0.3937], ["Ti", 0.8413, 0.9922, 0.3354], ["O", 0.9441, 0.9031, 0.3225], ["Ti", 0.8574, 0.9057, 0.8281], ["O", 0.1024, 0.2924, 0.3714], ["O", 0.7698, 0.2599, 0.867], ["O", 0.8377, 0.6141, 0.365], ["Ti", 0.4264, 0.3396, 0.47], ["O", 0.9536, 0.0519, 0.5119], ["Ti", 0.3214, 0.9938, 0.6523], ["Ta", 0.9967, 0.8402, 0.6883], ["O", 0.336, 0.4583, 0.4597], ["Ta", 0.7149, 0.5881, 0.8092], ["Ta", 0.0218, 0.7972, 0.5645], ["O", 0.6591, 0.8598, 0.3254], ["O", 0.6875, 0.7648, 0.5998], ["O", 0.1494, 0.0087, 0.7148], ["O", 0.3098, 0.3784, 0.6427], ["O", 0.5072, 0.1505, 0.7896], ["O", 0.8706, 0.3917, 0.3457], ["O", 0.8257, 0.4407, 0.4482], ["O", 0.2448, 0.5789, 0.687], ["Ta", 0.404, 0.2847, 0.3219], ["Ta", 0.0867, 0.1166, 0.5657], ["O", 0.2362, 0.928, 0.8101], ["Ti", 0.4119, 0.3335, 0.5985], ["O", 0.542, 0.7901, 0.6845], ["O", 0.4188, 0.9817, 0.5922], ["O", 0.4932, 0.2706, 0.5381], ["Ta", 0.587, 0.8063, 0.3987], ["Ta", 0.1687, 0.6176, 0.4368], ["O", 0.0563, 0.4604, 0.477], ["O", 0.8116, 0.9986, 0.4065], ["O", 0.876, 0.7759, 0.7872], ["Ta", 0.9685, 0.4729, 0.8449], ["O", 0.2954, 0.2141, 0.8067], ["O", 0.0299, 0.4465, 0.9078], ["Ti", 0.2741, 0.9795, 0.2842], ["O", 0.0982, 0.7373, 0.4256], ["O", 0.445, 0.6335, 0.3793], ["O", 0.0218, 0.2196, 0.6035], ["O", 0.394, 0.9394, 0.2509], ["O", 0.596, 0.3706, 0.3239], ["Ta", 0.9924, 0.7892, 0.3724], ["O", 0.8301, 0.5391, 0.8481], ["O", 0.7353, 0.1999, 0.7599], ["O", 0.631, 0.8838, 0.4841], ["Ti", 0.3682, 0.084, 0.5354], ["Ti", 0.4099, 0.6484, 0.7285], ["O", 0.8335, 0.2864, 0.5553], ["Ta", 0.9324, 0.2095, 0.741], ["Ti", 0.2952, 0.4415, 0.3811], ["O", 0.9528, 0.3551, 0.6685], ["O", 0.4718, 0.0067, 0.495], ["H", 0.0191, 0.9054, 0.2652], ["H", 0.1901, 0.4557, 0.2513], ["H", 0.0993, 0.9848, 0.2107], ["H", 0.4188, 0.8692, 0.2597], ["H", 0.0747, 0.0719, 0.8743], ["H", 0.7609, 0.2619, 0.9064], ["H", 0.1424, 0.3668, 0.896], ["H", 0.4083, 0.034, 0.882]]}, "structure_after_r2scan": {"lattice_angstrom": [[11.0, 0.0, 0.0], [-5.5, 9.526, 0.0], [0.0, 0.0, 24.378]], "sites_fractional": [["Mo", 0.2083, 0.6406, 0.0647], ["S", 0.8733, 0.3054, 0.0018], ["S", 0.8744, 0.3073, 0.1295], ["Mo", 0.3759, 0.974, 0.0642], ["S", 0.0415, 0.6411, 0.001], ["S", 0.0419, 0.6412, 0.129], ["Mo", 0.2094, 0.1413, 0.0645], ["S", 0.8752, 0.8075, 0.0003], ["S", 0.8746, 0.8066, 0.1286], ["Mo", 0.3757, 0.4742, 0.0649], ["S", 0.0419, 0.1416, 0.0013], ["S", 0.0424, 0.1402, 0.1291], ["Mo", 0.542, 0.8068, 0.0644], ["S", 0.2089, 0.4737, 0.0015], ["S", 0.2095, 0.4748, 0.1293], ["Mo", 0.5421, 0.3075, 0.0647], ["S", 0.2087, 0.9743, 0.0002], ["S", 0.2103, 0.9744, 0.1278], ["Mo", 0.7087, 0.6407, 0.0645], ["S", 0.3758, 0.3081, 0.0004], ["S", 0.3756, 0.3075, 0.1288], ["Mo", 0.8751, 0.9737, 0.0647], ["S", 0.542, 0.6402, 0.0004], ["S", 0.5425, 0.641, 0.1288], ["Mo", 0.7078, 0.1399, 0.0656], ["S", 0.3748, 0.8063, 0.0001], ["S", 0.3758, 0.8073, 0.1282], ["Mo", 0.875, 0.474, 0.065], ["S", 0.543, 0.1415, 0.0007], ["S", 0.5408, 0.1402, 0.129], ["Mo", 0.0418, 0.8076, 0.0647], ["S", 0.7088, 0.474, 0.0004], ["S", 0.7082, 0.4741, 0.1288], ["Mo", 0.0418, 0.3076, 0.0655], ["S", 0.7089, 0.9744, 0.0006], ["S", 0.7081, 0.9726, 0.129], ["Ta", 0.1595, 0.4296, 0.6484], ["O", 0.6902, 0.0311, 0.5919], ["O", 0.9706, 0.0042, 0.8832], ["Ti", 0.2135, 0.7901, 0.7718], ["Ti", 0.8415, 0.913, 0.4669], ["O", 0.1116, 0.8351, 0.3143], ["Ti", 0.6367, 0.1039, 0.8274], ["Ta", 0.6985, 0.6136, 0.579], ["O", 0.8527, 0.7833, 0.5259], ["O", 0.0524, 0.4241, 0.2516], ["Ti", 0.7207, 0.9002, 0.6571], ["O", 0.5979, 0.4664, 0.6295], ["Ti", 0.3161, 0.1003, 0.7668], ["O", 0.0532, 0.6752, 0.5363], ["O", 0.599, 0.1902, 0.3987], ["O", 0.5028, 0.5304, 0.5438], ["Ti", 0.8252, 0.2302, 0.6232], ["O", 0.6945, 0.7428, 0.8657], ["O", 0.834, 0.8582, 0.6991], ["O", 0.1581, 0.9843, 0.5303], ["O", 0.3062, 0.1762, 0.2578], ["O", 0.3662, 0.7167, 0.4752], ["O", 0.5755, 0.678, 0.7756], ["O", 0.6913, 0.2587, 0.6559], ["O", 0.3389, 0.4294, 0.3096], ["O", 0.9279, 0.0771, 0.7816], ["O", 0.678, 0.9566, 0.8291], ["O", 0.1161, 0.6496, 0.8217], ["O", 0.8261, 0.1008, 0.6786], ["O", 0.6698, 0.7496, 0.4359], ["O", 0.3887, 0.8749, 0.3981], ["O", 0.4493, 0.7491, 0.5707], ["O", 0.7799, 0.5225, 0.538], ["O", 0.2026, 0.5075, 0.573], ["O", 0.4914, 0.0082, 0.8745], ["Ta", 0.5315, 0.9311, 0.5473], ["O", 0.5831, 0.4264, 0.4361], ["O", 0.1188, 0.2892, 0.7081], ["O", 0.2987, 0.1497, 0.6086], ["O", 0.0624, 0.9527, 0.2371], ["O", 0.972, 0.8905, 0.431], ["O", 0.4384, 0.1978, 0.699], ["O", 0.1375, 0.5462, 0.3562], ["O", 0.2645, 0.2845, 0.5368], ["O", 0.1842, 0.3177, 0.879], ["O", 0.3358, 0.0851, 0.3475], ["O", 0.4002, 0.5981, 0.8699], ["Ti", 0.5377, 0.7504, 0.8365], ["Ta", 0.9195, 0.4807, 0.5104], ["O", 0.3443, 0.1474, 0.4597], ["O", 0.3236, 0.483, 0.767], ["O", 0.9946, 0.3695, 0.7931], ["O", 0.5366, 0.4592, 0.845], ["O", 0.3894, 0.763, 0.7839], ["O", 0.0521, 0.7443, 0.7297], ["O", 0.3407, 0.9265, 0.7147], ["O", 0.8825, 0.158, 0.3031], ["Ta", 0.6273, 0.2816, 0.7262], ["Ti", 0.3511, 0.5782, 0.5277], ["O", 0.6911, 0.4659, 0.7526], ["Ta", 0.4238, 0.06, 0.4144], ["O", 0.8852, 0.702, 0.625], ["Ti", 0.7136, 0.4092, 0.386], ["Ta", 0.3462, 0.417, 0.8326], ["Ta", 0.9863, 0.3547, 0.3226], ["O", 0.1483, 0.8577, 0.6301], ["O", 0.0042, 0.9729, 0.6147], ["O", 0.33, 0.302, 0.3937], ["Ti", 0.8152, 0.9956, 0.3417], ["O", 0.899, 0.8885, 0.3255], ["Ti", 0.8475, 0.9218, 0.8291], ["O", 0.0879, 0.3055, 0.3741], ["O", 0.7704, 0.2618, 0.8674], ["O", 0.8235, 0.6058, 0.3702], ["Ti", 0.4221, 0.3547, 0.4707], ["O", 0.9536, 0.0646, 0.5134], ["Ti", 0.3187, 0.0082, 0.6554], ["Ta", 0.0017, 0.8533, 0.6859], ["O", 0.3344, 0.4682, 0.4604], ["Ta", 0.7158, 0.5978, 0.8156], ["Ta", 0.019, 0.8121, 0.5631], ["O", 0.6222, 0.8888, 0.348], ["O", 0.689, 0.7723, 0.6034], ["O", 0.1649, 0.0235, 0.7106], ["O", 0.325, 0.4107, 0.6412], ["O", 0.5143, 0.16, 0.7889], ["O", 0.8365, 0.3762, 0.3397], ["O", 0.8199, 0.4139, 0.4466], ["O", 0.2513, 0.6008, 0.6872], ["Ta", 0.3918, 0.2916, 0.32], ["Ta", 0.0913, 0.1327, 0.5665], ["O", 0.241, 0.9404, 0.8104], ["Ti", 0.419, 0.3514, 0.5997], ["O", 0.5539, 0.8134, 0.6887], ["O", 0.4218, 0.0047, 0.593], ["O", 0.4942, 0.2863, 0.5372], ["Ta", 0.5399, 0.8013, 0.4155], ["Ta", 0.2109, 0.6674, 0.4172], ["O", 0.0957, 0.5278, 0.4674], ["O", 0.852, 0.036, 0.4115], ["O", 0.8695, 0.7834, 0.7951], ["Ta", 0.9669, 0.4784, 0.8466], ["O", 0.3019, 0.2298, 0.8032], ["O", 0.0358, 0.4574, 0.9081], ["Ti", 0.2451, 0.9894, 0.2783], ["O", 0.1081, 0.7597, 0.4153], ["O", 0.385, 0.64, 0.3823], ["O", 0.0325, 0.2422, 0.6031], ["O", 0.3583, 0.9415, 0.2444], ["O", 0.5812, 0.3735, 0.3243], ["Ta", 0.9709, 0.7859, 0.3697], ["O", 0.8276, 0.5432, 0.8534], ["O", 0.7408, 0.2065, 0.7587], ["O", 0.6283, 0.9296, 0.482], ["Ti", 0.3625, 0.1013, 0.5365], ["Ti", 0.4146, 0.6662, 0.7306], ["O", 0.8709, 0.3288, 0.5563], ["Ta", 0.9445, 0.2247, 0.7396], ["Ti", 0.2732, 0.4365, 0.3807], ["O", 0.9622, 0.3735, 0.67], ["O", 0.4443, 0.0092, 0.4945], ["H", 0.9851, 0.9221, 0.2644], ["H", 0.1404, 0.4464, 0.2347], ["H", 0.067, 0.028, 0.2149], ["H", 0.3673, 0.8597, 0.2505], ["H", 0.0442, 0.1031, 0.8822], ["H", 0.7632, 0.2578, 0.9072], ["H", 0.1379, 0.3666, 0.8942], ["H", 0.3989, 0.9982, 0.8723]]}, "definitions": "The barrier for holes is the channel's valence edge less the insulator's, and that for electrons is the insulator's conduction edge less the channel's. By our own rule, the glass's valence edge passes over one filled level for every 20 anions, which in oxides usually puts it 0.2 to 0.7 eV under the highest, and with nitrogen can put it further. Its conduction edge passes over up to as many empty levels that are spread over fewer than ten atoms.", "run_times": ["r²SCAN and HSE06 on the channel in our DFT code, 2 runs (3 to 12 atoms): 8 to 30 s each on 16 vCPUs (AMD EPYC, Intel Xeon).", "melt, quench and vibrations of the glass with PET-MAD, 6 runs (104 atoms): 1,567 to 2,513 s each on 4 vCPUs (AMD EPYC).", "r²SCAN relaxation of the glass in our DFT code, 6 runs (104 atoms): 155 to 322 s each on 16 vCPUs (AMD EPYC, Intel Xeon).", "levels of the glass in our DFT code, once with HSE06 and twice with dielectric-dependent PBE0, 6 runs (104 atoms): 269 to 443 s each on 16 vCPUs (AMD EPYC, Intel Xeon).", "melt and quench of the film with PET-MAD, 16 runs (129 atoms): 1,943 to 2,705 s each on 4 vCPUs (AMD EPYC).", "relaxation of the sheet on the film with PET-MAD and D3, 16 runs (165 atoms): 451 to 727 s each on 4 vCPUs (AMD EPYC).", "r²SCAN+rVV10 relaxation of the stack in our DFT code, 16 runs (165 atoms): 68 to 344 s each on 16 vCPUs (AMD EPYC, Intel Xeon)."]}